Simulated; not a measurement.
{"formula": "La2Si2O7", "space_group": "P1", "property": "point defect", "of": {"defect": "interstitial O"}, "method": {"name": "DD-RSH-CAM supercell at one k-point, with the atoms held where r²SCAN left them after a search in PBEsol, and corrected for its size", "program": "VASP 6.6.1, with our DFT code for the band gap and the permittivities, and pydefect 0.10.1 for the correction"}, "notes": ["Charges from +2 to −2 were calculated, in a supercell of 66 atoms whose images lie 9.6 Å apart. There, at one mean-value k-point, away from Γ, VASP relaxed 16 defect structures with PBEsol, and then, with r²SCAN, the best at each charge that the defect held. A relaxation stops, often at its first step in the second functional, once it is predicted to gain under 4 meV more in the first or 8 meV in the second, and that gain is counted. One that runs out of steps may have up to 50 meV left. The size correction (after Kumagai and Oba) uses a static permittivity of 11.5 to 14.9 by axis.", "Each charge's spin was chosen at a k-point that splits degenerate levels, and in PBEsol unless another came close there, so a higher one may be the true one. Only its likeliest places were calculated, so a lower one may have been missed. Only the nearest neighbours are listed, so longer bonds may be left out.", "The remaining notes are on the crystal's structure and ground state.", "The gap in r²SCAN is typically 20 to 30% too narrow, by our tests."], "caution": "Some of these results are doubtful; see the notes after them.", "values": {"host_band_gap_eV": 7.87, "stable_charges": [2, 1, 0, -1, -2], "transition_levels": [{"charges": "+2/+1", "above_valence_band_eV": 1.93, "below_conduction_band_eV": 5.94}, {"charges": "+1/0", "above_valence_band_eV": 1.94, "below_conduction_band_eV": 5.92}, {"charges": "0/-1", "above_valence_band_eV": 4.3, "below_conduction_band_eV": 3.56}, {"charges": "-1/-2", "above_valence_band_eV": 4.32, "below_conduction_band_eV": 3.54}]}, "structure": {"cell": {"a": 6.768, "b": 6.952, "c": 6.988, "alpha": 63.68, "beta": 88.03, "gamma": 88.82}, "sites": [["La", "1a", 0, 0, 0], ["La", "1a", 0.0624, 0.5271, 0.481], ["La", "1a", 0.3081, 0.003, 0.4921], ["La", "1a", 0.5745, 0.4412, 0.8538], ["Si", "1a", 0.1111, 0.4818, 0.9661], ["Si", "1a", 0.4614, 0.8725, 0.0539], ["Si", "1a", 0.5766, 0.4371, 0.3561], ["Si", "1a", 0.8082, 0.0183, 0.497], ["O", "1a", 0.0267, 0.6077, 0.0987], ["O", "1a", 0.2397, 0.6227, 0.7421], ["O", "1a", 0.2565, 0.2794, 0.0967], ["O", "1a", 0.3138, 0.9631, 0.857], ["O", "1a", 0.3205, 0.8202, 0.2652], ["O", "1a", 0.3667, 0.3552, 0.4779], ["O", "1a", 0.5556, 0.6257, 0.107], ["O", "1a", 0.6385, 0.0407, 0.01], ["O", "1a", 0.6437, 0.8488, 0.6441], ["O", "1a", 0.6755, 0.2317, 0.3233], ["O", "1a", 0.7085, 0.5079, 0.4982], ["O", "1a", 0.9316, 0.3906, 0.874], ["O", "1a", 0.9541, 0.9165, 0.3747], ["O", "1a", 0.9636, 0.1155, 0.6073]], "relaxed_in": "r²SCAN", "starting_structure": "a guess, made by putting other elements into another crystal's structure, and relaxing or resizing it with learned potentials"}, "ground_state": {"method": "r²SCAN", "program": "our DFT code", "energy_above_hull_meV_per_atom": 18, "magnetic_order": "none"}, "notes_on_the_results": {"notes": ["VASP then ran DD-RSH-CAM on five of the defect's structures and on the perfect cell, with the atoms held. Those are the states that were stable in r²SCAN or might become so, and the hybrid hasn't tested any other charge. The valence-band top is the perfect cell's highest level, moved by r²SCAN's step from its k-point to the true top, and the gap of 7.9 eV is DD-RSH-CAM's by our DFT code. DD-RSH-CAM's share of exact exchange falls from 100% at short range to 29% at long range, which is the inverse of the crystal's electronic permittivity, and is half way between at 0.3 Å.", "As the Fermi level rises through the gap, the defect's charge goes from +2 to +1, then 0, then −1, then −2. (+2/+1) lies 1.93 eV above the valence-band top and 5.94 eV below the conduction-band bottom. (+1/0) lies 1.94 eV above the valence-band top and 5.92 eV below the conduction-band bottom. (0/−1) lies 4.30 eV above the valence-band top and 3.56 eV below the conduction-band bottom. (−1/−2) lies 4.32 eV above the valence-band top and 3.54 eV below the conduction-band bottom.", "Counting from the valence-band top, the study from r²SCAN's energies, in HSE06's gap of 6.2 eV, has (+2/+1) at 0.48 eV; (+1/0) at 0.89 eV; (0/−2) at 2.87 eV. That puts (+2/+1) 5.68 eV, (+1/0) 5.27 eV and (0/−2) 3.29 eV below HSE06's conduction-band bottom.", "At a charge of −2, it has 2 Si at 1.77 to 1.81 Å and 1 La at 2.60 Å. At a charge of −1, with one unpaired electron and 72% of the atoms' spin on one O, it has 3 O at 2.14 to 2.60 Å and 2 La at 2.33 Å. At a charge of 0, it has 1 O at 1.50 Å. At a charge of +1, with one unpaired electron and 66% of the atoms' spin on one O, it has 1 O at 1.39 Å. At a charge of +2, it has 2 O at 1.45 to 1.50 Å, and one O atom has moved 0.9 Å towards it.", "At a charge of +1, DD-RSH-CAM leaves a force of 2.4 eV/Å, net of any in the perfect cell, on an atom, so that state might gain up to some tenths of an eV by relaxing.", "Much of the conduction-band bottom lies on La, whose 4f levels r²SCAN misplaces, so the defect's levels are less sure than usual.", "The charges +1 and −1 are stable by 0.01 eV at most, which is within this method's error, so they may not all be stable. In the study in r²SCAN, the last hole at a charge of +2 and +1 is bound hardly more deeply, if at all, than one that traps itself in the perfect crystal, which gains 1.00 eV with its self-interaction avoided. So it may belong or pass to the host, and those charges may not be stable. In our tests on nine oxides of Zn, Cd or main-group metals, DD-RSH-CAM's gap was always wider than the measured one, by 0.7 eV on average. So this gap may be too wide, and levels may lie nearer one edge or both than is given.", "The remaining notes are on the crystal's structure and ground state.", "The crystal lies 18 meV per atom above another structure of this formula, in space group P4_1."], "on_the_method": {"known_error": "This sort of defect wasn't checked systematically, but donors' levels deeper than 0.1 eV were 0.4 eV from measured ones on average, and anion vacancies' 0.2 eV."}}, "run_times": {"this_property": ["Our DFT code, r²SCAN DFPT permittivity and Born charges with their ground state (22 atoms, 36 k-points, further k-points of its own for the field's response): 20 s on 16 vCPUs (AMD EPYC).", "Our DFT code, RPA@r²SCAN dielectric matrix at one q-point with its ground state (22 atoms, 4 k-points, 1,229 empty bands, 150 eV screening cutoff): 1.7 min on 16 vCPUs (Intel Xeon).", "Our DFT code, DD-RSH-CAM single point (22 atoms, 3×3×3 k-mesh): 2.9 min on 16 vCPUs (Intel Xeon).", "Our DFT code, DD-RSH-CAM's screened stand-in single point with band energies (22 atoms, 3×3×3 k-mesh, bands at 2 k-points): 5.8 min on 16 vCPUs (Intel Xeon).", "Our DFT code, r²SCAN single point (22 atoms, 36 k-points): 34 s on 4 vCPUs (Intel Xeon).", "Our DFT code, HSE06 single point with band energies (22 atoms, 3×3×3 k-mesh, bands at 2 k-points): 97 s on 16 vCPUs (AMD EPYC).", "Our DFT code, r²SCAN single point with band energies (22 atoms, 72 k-points, bands at 4 k-points): 18 s on 16 vCPUs (Intel Xeon).", "Our DFT code, r²SCAN DFPT Γ-point phonons, permittivity and Born charges with their ground state (22 atoms, 36 k-points, further k-points of its own for the field's response): 75 s on 16 vCPUs (AMD EPYC).", "pydefect, finite-size charge corrections, 19 runs: 2 to 4 s each on 4 vCPUs, summing to 44 s.", "Its runs, timed or not, include those on the perfect crystal, and the semilocal search for the defect's structures."]}}